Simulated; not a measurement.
{"formula": "Ba5SrO6", "space_group": "C2/m", "property": "surface energy and band edges", "of": {"face": "(1 0 -1)", "termination": "Ba5SrO6, with Ba5SrO6 at 2.74 Å beneath it as cut"}, "method": {"name": "r²SCAN on a slab, with HSE06 for the band edges that are marked so", "program": "dft", "known_error": "In our tests on ten faces, ionisation energies were on average 0.4 eV off in HSE06 and 0.8 in r²SCAN, and up to 1.1 and 1.7 too low (MgO), and seven faces' affinities 0.3 and 0.4 eV off on average, and up to 0.9 and 1.2; the surface energy is untested."}, "notes": ["The cut breaks 11.1 Ba–O (2.73 to 2.83 Å) and 2.2 Sr–O (2.65 Å) bonds per nm², for the two new faces together.", "The slab is bare and stoichiometric. A learned potential (PET-OMat) chose its cut and starting positions, from which r²SCAN relaxed it, with its middle held. A reconstruction may have been missed.", "The remaining notes are on the crystal's structure and ground state.", "The gap in r²SCAN is typically 20 to 30% too narrow, by our tests."], "structure": {"cell": {"a": 6.717, "b": 11.636, "c": 6.706, "beta": 109.49}, "sites": [["Ba", "2a", 0, 0, 0], ["Ba", "4g", 0, 0.3355, 0], ["Ba", "4h", 0, 0.1672, 0.5], ["Sr", "2d", 0, 0.5, 0.5], ["O", "4i", 0.2611, 0, 0.7452], ["O", "8j", 0.2415, 0.3398, 0.7439]], "relaxed_in": "r²SCAN", "starting_structure": "a calculated one from the Alexandria database", "slab": {"atoms": 72, "thickness_A": 16.4, "surface_cell": {"a": 7.75, "b": 11.64, "gamma": 90.0}}}, "values": {"surface_energy_J_per_m2": 0.43, "ionisation_energy_eV": 3.41, "electron_affinity_eV": 0.89, "ionisation_energy_hse06_eV": 4.01, "electron_affinity_hse06_eV": 0.53, "tensile_surface_stress_averaged_over_directions_N_per_m": 1.5, "outer_atoms_move_out_from_slab_middle_A": {"O": {"least": -0.21, "greatest": -0.11}, "Ba": 0.01, "Sr": -0.16}}, "ground_state": {"method": "r²SCAN", "program": "dft", "energy_above_hull_meV_per_atom": 13, "magnetic_order": "none"}, "run_times": {"this_property": ["The learned potential PET-OMat, first guess at the structure, which DFT may not use (12 atoms): 11 s on 4 vCPUs (AMD EPYC).", "The learned potential PET-OMat, screening and relaxations of candidate slabs, 3 runs (at most 128 atoms): from 35 s (1 face) to 3.4 min (17 faces) on 16 vCPUs, summing to 4.6 min.", "r²SCAN relaxation in a fixed cell, 5 runs (cell with vacuum): from 13 s (24 atoms, 9 k-points, 5 steps) to 37 s (72 atoms, 4 k-points, 5 steps) on 16 vCPUs (AMD EPYC), summing to 2.3 min.", "r²SCAN single point, 5 runs (cell with vacuum): from 13 s (48 atoms, 4 k-points) to 29 s (72 atoms, 6 k-points) on 16 vCPUs (AMD EPYC), summing to 1.7 min.", "r²SCAN single point, 4 runs: from 9 s (12 atoms, 45 k-points) to 37 s (36 atoms, 9 k-points, cell with vacuum) on 4 vCPUs (AMD EPYC), summing to 80 s.", "r²SCAN single point, 3 runs: from 11 s (12 atoms, 54 k-points) to 38 s (48 atoms, 6 k-points, cell with vacuum) on 4 vCPUs (Intel Xeon), summing to 62 s.", "r²SCAN single point with band energies, 3 runs (cell with vacuum): from 27 s (36 atoms, 9 k-points, bands at 20 k-points) to 81 s (72 atoms, 6 k-points, bands at 17 k-points) on 16 vCPUs (AMD EPYC), summing to 3.1 min.", "r²SCAN single point with band energies, 2 runs (12 atoms, bands at 1 k-point): 10 s (3×3×3 k-mesh) and 12 s (36 k-points) on 4 vCPUs (AMD EPYC).", "HSE06 single point with band energies (12 atoms, 36 k-points, bands at 1 k-point): 10 s on 16 vCPUs (AMD EPYC).", "HSE06 single point, 3 runs (4 k-points, cell with vacuum): from 15 s (24 atoms) to 3.8 min (48 atoms) on 16 vCPUs (AMD EPYC), summing to 5.5 min.", "r²SCAN relaxation in a fixed cell (48 atoms, 4 k-points, cell with vacuum, 5 steps): 55 s on 4 vCPUs (Intel Xeon).", "Together these used 4.9 vCPU-hours.", "These runs were for 3 cuts of its faces together."]}}